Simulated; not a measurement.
{"formula": "InGa3Sb4", "space_group": "P-43m", "property": "refractive index and optical absorption", "method": {"name": "r²SCAN+rVV10 by independent particles, moved to HSE06's gap, without excitons, local fields, phonons or spin–orbit coupling", "program": "dft", "known_error": "In our test on PbTe, whose gap spin–orbit coupling nearly closes, this method falsely made it a solar cell of 28% efficiency."}, "notes": ["The remaining notes are on the crystal's structure and ground state.", "With spin–orbit coupling a gap in r²SCAN+rVV10 is usually too narrow, so it needn't be nearer the real one than the gap without."], "caution": "Some of these results are doubtful; see the notes after them.", "structure": {"cell": {"a": 6.211}, "sites": [["In", "1a", 0, 0, 0], ["Ga", "3c", 0, 0.5, 0.5], ["Sb", "4e", 0.2583, 0.2583, 0.2583]], "relaxed_in": "r²SCAN+rVV10", "starting_structure": "an ordered model of a disordered alloy, made by putting other elements into a structure from the Materials Project or the Crystallography Open Database and relaxing it with the learned potential PET-OMat"}, "values": {"refractive_index_at_long_wavelengths": 3.8, "electronic_permittivity": 14.4, "refractive_index_at_589_nm": 4.59, "abbe_number": null, "onset_of_direct_absorption_at_1_per_μm_eV": 0.6, "onset_above_band_gap_eV": 0.07, "onset_of_direct_absorption_at_10_per_μm_eV": 1.84, "direct_absorption_at_589_nm_per_μm": 33, "efficiency_of_an_ideal_solar_cell_0.5_μm_thick_by_direct_absorption_percent": 15.1}, "ground_state": {"method": "r²SCAN+rVV10", "program": "dft", "energy_above_hull_meV_per_atom": 14, "magnetic_order": "none"}, "notes_on_the_results": {"notes": ["Spin–orbit coupling takes much of HSE06's gap, so this spectrum, which lacks it, may be far from the real one.", "Every transition is moved up by 0.34 eV, which makes the least direct gap 0.53 eV, as in HSE06. That is also its band gap.", "The transition across r²SCAN+rVV10's least direct gap, at Γ, is allowed: its Kane energy 2|p|²/m is 13.43 eV, as a mean over polarisations. That is summed over the 3 transitions within about 0.03 eV of the lowest.", "Up to 8 eV, the mean ε₂, smoothed, has a peak of 25 at 4.0 eV.", "Light of 589 nm lies above the direct gap, so the index there is the real part of a complex one, which we haven't tested and which can change fast with the wavelength. The index doesn't rise from 656 nm to 486, where it is 4.67 and 3.92, so it has no Abbe number.", "Sunlight (AM1.5G) offers 65.7 mA/cm² above the band gap of 0.53 eV, of which a film 500 nm thick on a mirror, with no reflection at its front, absorbs 60.9. With only the radiative loss of a perfect absorber with that gap, a film's efficiency would be 15.1%. That is as uncertain as the absorption near the edge.", "The shift exceeds the gap that it corrects, so the strength of the absorption near the edge is uncertain.", "Spin–orbit coupling, which is left out, narrows the least direct gap by 0.25 eV, and may move the onsets by as much. A solar cell's efficiency could be far from this one.", "The onsets share the error of HSE06's gap. In our tests on 27 semiconductors to which it gave under 1 eV, HSE06 missed the measured gap by 0.2 eV on average.", "The remaining notes are on the crystal's structure and ground state.", "In r²SCAN+rVV10, a gap as narrow as this crystal's is often half the real one, or less."]}, "run_times": {"this_property": ["HSE06 single point with band energies, 2 runs (8 atoms, 54 k-points, bands at 2 k-points): 25 to 32 s each on 16 vCPUs (AMD EPYC).", "r²SCAN+rVV10 single point with independent-particle optics, 2 runs (8 atoms, 128 k-points): 13 s (1 k-point for the optics, 11 empty bands) and 1.9 min (43 empty bands) on 4 vCPUs (AMD EPYC).", "Together these used 23 vCPU-minutes."]}}